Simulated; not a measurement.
{"film": "TiAl", "face": "γ-TiAl(110)", "precursor": "Ti(N(CH3)2)2Cl2", "co_reactants": ["Al(C2H5)3"], "about": "A calculated cycle of thermal atomic layer deposition (ALD), in growth on one face of the film itself, so it says nothing of nucleation on another material. Its values are calculated, and use a measurement only where they say so. The precursor and the process may never have been tried, and volatility wasn't calculated. * marks an adsorbed species, (g) a gas and (s) a solid. Formulas show which atoms are joined, and no multiple bonds.", "caveat": "In rev-vdW-DF2's tests of this slab with Cl, CO and an adatom, a finer k-mesh than the energies' moved an energy of adsorption by up to 0.02 eV (1.3%), a wider cell (where the site was the same) by 0.02 eV (1.4%), and more held layers by 0.09 eV (6.0%), where the percentages are of those energies' mean size. The film is taken to be this form of the crystal, though it may grow in another, or be amorphous. The clean slab has no moment in rev-vdW-DF2, but r²SCAN+rVV10 has a magnetic state that is 5 meV an atom lower, which isn't used.", "series": ["Thermal ALD on γ-TiAl(110) with Al(C2H5)3, in which the metal's precursor changes", "Thermal ALD on γ-TiAl(110) from Ti(N(CH3)2)2Cl2, in which the co-reactant changes", "Thermal ALD from Ti(N(CH3)2)2Cl2 and Al(C2H5)3, in which the film or its face changes"], "conditions": "Ti(N(CH3)2)2Cl2 at 10 Pa for 2 s, then Al(C2H5)3 at 100 Pa for 10 s, each followed by 5 s in vacuum. Single Al(C2H5)3 units are in equilibrium with larger molecules, which are taken to land as such units with no barrier.", "method": {"slab": "The slab was cut from the crystal at rev-vdW-DF2's lattice (a = 2.808, c = 4.064 Å), and is 8.4 Å thick, with its lowest 57% of atoms held and Al outermost. Its indices are those of the usual four-atom cell, whose a is √2 times that one. In rev-vdW-DF2 it had the lowest surface energy, by only 1 to 3%, of 8 endings of 5 low-index faces that aren't polar, each in its smallest cell, at chemical potentials midway between those of the film's equilibria with its two neighbouring solids.", "dft": "Plane-wave PAW DFT in our DFT code. Each adsorbed fragment and each step was calculated alone on a slab about 11 to 14 Å wide. Learned potentials proposed poses and paths, and rev-vdW-DF2 gave the structures and the adsorbates' harmonic vibrations. r²SCAN+rVV10, optB88-vdW and RPBE are single points on those. optB88-vdW is close kin to rev-vdW-DF2, so their agreement shows little. RPBE has no dispersion, and can leave a molecule unbound on those structures, which acts as a false barrier to its landing, so its kinetics means little for bulky precursors. r²SCAN+rVV10 would make this slab a magnet, so for states with a moment it ran without spin, and rev-vdW-DF2's change with spin was added. ", "network": "The steps were listed by rule: the loss of each ligand, the scissions of small fragments, chosen transfers of H and of ligands, and the ways to volatile products. A step outside that list may be faster. A metal complex or silane that any of our cycles doses is taken only in the pose in which it lands, even where a step makes it on the face. Some have a form that is lower by 0.2 to about 2 eV, so such a step can be far too slow. A larger ligand breaks down only by the one or two routes that a rough search with the learned potential PET-MAD found easiest, and takes H in one order. That choice matters: for one Ru precursor, adding other cycles' carbon fragments cut the growth 7 to 600 times, and the precursor's own deposition thousands of times. The co-reactant by itself runs on all this cycle's steps, which depend on the precursor's ligands, so its own deposit, and whether growth counts as self-limited, can differ greatly between cycles on one face.", "rates": "Harmonic transition-state theory, on the adsorbates' own modes less a saddle's lowest, with those under 50 cm⁻¹ raised to that, and ideal gases with their full entropy. There's no tunnelling, and equivalent paths count once. Diffusion and a molecule's landing in its adsorbed state are assumed to have no barrier. An atom joins or leaves a solid, with no barrier, as a bare adatom. On a flat face a lone one usually lies well above the solid, so the last ligand may leave more easily at a real step or island. A metal atom can also do so with one of the face's O, as at a kink, and in a further run with one halogen. Either can give etching, which may or may not be real. Where DFT's layers of a compound film's own elements, or of Al or Zn, gather into islands, atoms also pass straight between those and the solids, which can speed etching as well as growth, though a step's values are a lone adatom's. Other atoms first have to leave theirs.", "simulation": "Our own mean-field rate equations, with 15 sites a nm² and nothing fitted to measurements, ran from the clean face for up to 100 cycles. Residues can go on building up for thousands, so even a growth that isn't marked as still changing may later fall, or stop. By-products never return, one with a metal, Si or B but no C or H leaves no faster than its vapour pressure in that functional allows (where it isn't also a reactant, and the calculated solids and 100 Pa of O2 can make it up; RPBE's is often many powers of ten above the others', and can give false etching), and the face keeps its structure. In a cycle, residues stay on top and block the face, and a solid that their chemical potentials favour is only noted. The precursor was also run by itself, on the steps that all its cycles on this face share, and once more with its metal's carbides, nitrides, oxides and phosphides free to grow and one atomic layer of the film within reach. Any carbon of its own can also become graphite, with no barrier, in a third such run, and in no other. In those three its own O, and its N except on a nitride, are crowded as its other fragments are. No other solid has a surface of its own, so the model can miss the growth of an oxide that ends a real window. The cycles ended sooner only where they repeated exactly, or were very slow to integrate. Any others are marked as still changing if their deposit varied by over 5% plus 0.005 atoms a nm² in the last 30, unless they swing. A swing's mean can depend on the time steps. The metal and each calculated compound of the film's two elements can grow, with no barrier to nucleation or to mixing, though a bare metal atom reaches a compound only through its pure solid, and one atomic layer of the earlier film can react in each cycle, or in the whole of a reactant's run by itself. Many windows rest on that depth. Bare foreign adatoms that are under 1e-20 a site name no solid, unless the face also holds islands of them, or bare carbon chains.", "crowding": "A fragment's binding weakens as in DFT's layers of it, or of one with the same two or more atoms other than H, and steeply beyond the densest, which a small cell can make too sharp for a large ligand. Any other, and NH3, is raised by the layer's spreading pressure times its van der Waals footprint, and if it's volatile by at most its binding. Any attraction in DFT's layers is left out, unless single atoms gather into islands. A gas with a calculated vapour pressure counts as volatile above 1e-4 Pa, a sharp switch that can itself start or stop the growth. Only this cycle's own layers lend their curves, so another cycle on this face may crowd the same fragment differently. A molecule that may lie on top of the layer takes almost no room, so one that evaporates slowly can pile up past a layer. A metal complex's saddle is raised as its reactants are, and any other by the mean of its two sides. There are no hydrogen bonds between unlike species, so NH3 and H2O are hindered too much. In 5678 of our rev-vdW-DF2 calculations of a fragment or a saddle in a layer of another, made after this rule was chosen, the mean rise was 0.52 eV, and 0.80 eV by this rule, whose mean error was 0.50 eV (77% of the rises' mean size). 40% of those layers were of O, CO, Cl or F, and 75% on pure metals. A full layer can jam, since a step's products need their whole size in it, which can give a false lack of growth. Growth can be very sensitive to those sizes: making one residue 7% smaller cut one cycle's a hundredfold, and giving fragments that differ only in H their own sizes, in place of one, moved some onsets by over 200 K, in several functionals alike. The model also assumes that H crowds only H, that bare metal atoms crowd only each other, that a co-reactant's own O, N, halogen, Si, B, Al or Zn species crowd only each other (but for O beside a halide or oxide precursor), and that all the rest crowd each other. In DFT's layers those groups do crowd each other. The assumption stands in for a real layer's defects and for reactions on top of it, so the groups' amounts can add up to more than a real face holds. One further run has a single group. Where a layer was calculated in two cells, and its lone fragment binds more strongly in the wider one than in the narrower, that gain is left out, as is any smaller repulsion."}, "checks_against_measurements": ["This model missed our pass mark against published processes (70% of each outcome right, and temperatures within 50 K, better than guessing their median and 75% in order). So did an earlier version, whose cases guided its changes. It ran at its own doses, on flat faces, and is fitted to no case, but wasn't built blind to any. Growth counted, self-limited or not, at any temperature that the paper tried, unless one foreign solid stayed favoured. The figures are rev-vdW-DF2's. Its new cases are too few for a pass. Of 6 processes that grew the metal, it grew it in 3, but all of those are just old cases with one more dose. In 6 that grew an oxide or a nitride, it grew no metal, but nothing else either. For 7 precursors, its temperatures of decomposition were a mean 219 K from the published ones (42% of the absolute temperature; +162 K with its sign), or 120 K (23%; +40 K) if their carbon can become graphite, against 85 K for guessing their median. Many of the published ones are only upper bounds, and one is disputed. On the old cases, which are no test of the changes, it grew the metal in 19 of the 24 that did (RPBE in 4, and rev-vdW-DF2 in 2 if every adsorbate crowds every other), and wrongly in 3 of the 11 that didn't. It was off by 78 K (16%; +58 K) in 18 lowest reported temperatures of growth, against 47 K for guessing, and by 267 K (50%; +255 K) in 8 of decomposition, or 126 K (24%; +37 K) with graphite, against 86 K. Temperatures outside 50 to 650 °C count as those ends, and without graphite 9 of the 15 precursors didn't decompose below 650 °C. Most of the processes that grew the metal burn the ligands of Ru, Rh or Ir, and none confirms the model's growth from a chloride, or of a silicide or an aluminide.", "Against the tabulated enthalpies of 26 whole reactions of 12 precursors (halides, carbonyls and RuO₄), for each molecule of precursor, the mean absolute error was 1.57 eV (47% of the mean size) in rev-vdW-DF2, 1.59 (47%) in r²SCAN+rVV10, 1.94 (57%) in optB88-vdW and 1.76 (52%) in RPBE. Every one was too far uphill in every method, so the methods' spread doesn't show this error. VASP repeated three of them in all but RPBE, and was a further 0.05 to 0.36 eV uphill (2% to 13% of the error). In rev-vdW-DF2, 93 differences between them of over 0.3 eV (5.1 on average) were 15% off, and 95% had the right sign. So rev-vdW-DF2 missed our pass mark (0.5 eV and 15%). For 3 that burn two precursors' ligands, the mean absolute error was 5.53 eV (8.9% of the mean size) in rev-vdW-DF2, 4.46 (7.1%) in r²SCAN+rVV10, 5.67 (9.1%) in optB88-vdW and 4.88 (7.8%) in RPBE. So rev-vdW-DF2 missed our pass mark (the same).", "Against 15 barriers of small molecules on Ru, Rh, Ir and NiAl, derived from measurements (three are those of functionals that match molecular beams, one of them RPBE), the mean absolute error was 0.41 eV (46% of the mean size) in rev-vdW-DF2, 0.50 (55%) in r²SCAN+rVV10, 0.35 (39%) in optB88-vdW and 0.16 (18%) in RPBE. On average rev-vdW-DF2 put the 7 from the gas 0.56 eV (77%) too low, the 5 splittings on the surface 0.29 eV (31%) too low and the 3 recombinations 0.28 eV (22%) too high. In rev-vdW-DF2, 29 differences between them of over 0.2 eV (0.87 on average) were 58% off, and 86% had the right sign. So rev-vdW-DF2 missed our pass mark (0.2 eV and 25%, with differences under 50% off and 85% right in sign). RPBE met it. Trends between faces are barely tested. No measured case had a halogen, a precursor or a large ligand, or was on Mo or a silicide.", "Against 9 binding energies of H, O and small molecules on Ru, Rh and Ir, derived from measurements, the mean absolute error was 0.33 eV (29% of the mean size) in rev-vdW-DF2, 0.49 (43%) in r²SCAN+rVV10, 0.33 (29%) in optB88-vdW and 0.29 (25%) in RPBE. In rev-vdW-DF2, all of them were too strong. RPBE's error is mostly that of NH₃ and two alkanes, which it binds too weakly or not at all. In rev-vdW-DF2, 7 differences between them of over 0.2 eV (0.61 on average) were 25% off, and 100% had the right sign. So rev-vdW-DF2 missed our pass mark (0.2 eV and 25%, with differences under 50% off and 85% right in sign). Trends between faces are barely tested. No measured case had a halogen, a precursor or a large ligand, or was on Mo or a compound."], "this_network": {"fragments": 73, "steps": {"with a saddle": 120, "with an estimated top": 3, "dropped, since a fragment of theirs falls apart by itself": 2}, "layers": 17}, "how_steps_are_given": "Each functional's list is the reaction energy and the barrier (electronic, in eV), and log10 of the rate constant per second at 200, 300 and 400 °C. All are for the bare face, and count from reactants that lie apart, so crowding changes them. A rate is the constant times each reactant's coverage, and a landing's is for one site at its dose's pressure. The bonds and the prefactor are rev-vdW-DF2's, and the prefactor goes with the electronic barrier at 300 °C. The lists of fastest steps rank only scissions, chosen transfers and desorption, and not additions or most other reverse steps, which may be faster.", "cycle": {"simulation": "rev-vdW-DF2's at 400 °C", "outcome": "no growth of TiAl, with solid TiC favoured", "route": "A closed route for one unit of film, which doesn't run at any useful rate. It's pieced together from the commonest steps in any of that simulation's cycles, with a preference for taking up a co-reactant and for ordinary by-products.", "net": {"reaction": "Ti(N(CH3)2)2Cl2(g) + 5/3 Al(C2H5)3(g) → TiAl(s) + 2/3 AlCl3(g) + 2 CH3NCH2(g) + 5 C2H4(g) + 7/2 H2(g)", "electronic energy, and free energy at 200, 300 and 400 °C with each gas at 1 bar, in eV": {"rev-vdW-DF2": [7.77, 1.43, 0.33, -0.76], "r²SCAN+rVV10": [8.62, 2.27, 1.18, 0.08], "optB88-vdW": [7.91, 1.57, 0.47, -0.62], "RPBE": [6.73, 0.39, -0.71, -1.8]}, "agreement": "The functionals disagree on the sign at 300 °C, where they differ by up to 1.89 eV, or 281% of its mean size.", "by_other_methods": {"about": "Enthalpy at 298 K, partly from measurement. The gases and the solid's free atoms are in each method, in Gaussians, with rev-vdW-DF2's vibrations. The atoms condense by their elements' measured enthalpies of sublimation (CRC Handbook, 2000), and a compound forms from its elements in rev-vdW-DF2. It has no spin–orbit coupling, whose lowering of a heavy atom would put deposition further downhill. No rate or simulation uses it. Against the tabulated enthalpies of 12 reductions of gaseous halides and oxides by H₂, the mean absolute error was 0.46 eV (20% of the mean size) in ωB97M-V, 0.55 (23%) in ωB97M(2) and 0.35 (15%) in CCSD(T). So ωB97M-V missed our pass mark (0.5 eV and 15%). On the 26 reactions by which the slabs' methods were checked, the mean absolute error was 0.72 eV (21% of the mean size) in ωB97M-V, 0.85 (25%) in ωB97M(2) and 0.32 (9.4%) in CCSD(T). On the 3 that burn ligands, the mean absolute error was 1.68 eV (2.7% of the mean size) in ωB97M-V, 1.68 (2.7%) in ωB97M(2) and 0.32 (2.1%) in CCSD(T) (on the 1 that gave a value). No scored case had Rh or Ir.", "enthalpy_at_25_°C_eV": {"CCSD(T)": 6.51, "ωB97M-V": 6.31, "ωB97M(2)": 6.78}}}, "doses": [{"dose": "Ti(N(CH3)2)2Cl2", "sum": "5/6 Al3Ti(s) + Ti(N(CH3)2)2Cl2(g) → 11/6 TiAl(s) + 2/3 AlCl3(g) + 2 CH3NCH2(g) + H2(g)", "steps": [{"step": "Ti(N(CH3)2)2Cl2(g) → Ti(N(CH3)2)2Cl2*", "rev-vdW-DF2": [-2.32, 0.0, 3.7, 3.7, 3.7], "r²SCAN+rVV10": [-2.51, 0.0, 3.7, 3.7, 3.7], "optB88-vdW": [-2.41, 0.0, 3.7, 3.7, 3.7], "RPBE": [-0.43, 0.0, -1.4, -2.0, -2.3]}, {"step": "Ti(N(CH3)2)2Cl2* → Ti(N(CH3)2)Cl2* + N(CH3)2*", "rev-vdW-DF2": [0.03, 0.67, 7.0, 8.2, 9.0], "r²SCAN+rVV10": [0.08, 0.75, 6.1, 7.4, 8.4], "optB88-vdW": [0.05, 0.68, 6.9, 8.1, 9.0], "RPBE": [-0.2, 0.57, 8.0, 9.0, 9.8], "bonds_at_the_saddle": "Ti–N 3.49 Å", "log10_prefactor": 14.0}, {"step": "Ti(N(CH3)2)Cl2* → TiCl2* + N(CH3)2*", "rev-vdW-DF2": [0.31, 0.93, 3.1, 4.8, 6.0], "r²SCAN+rVV10": [0.4, 1.08, 1.5, 3.5, 4.9], "optB88-vdW": [0.32, 0.92, 3.2, 4.9, 6.1], "RPBE": [0.21, 0.82, 4.3, 5.8, 6.9], "bonds_at_the_saddle": "Ti–N 3.32 Å", "log10_prefactor": 13.0}, {"step": "N(CH3)2* → CH3NCH2* + H*", "times": "2", "rev-vdW-DF2": [0.08, 1.21, 1.8, 3.8, 5.2], "r²SCAN+rVV10": [0.04, 1.27, 1.1, 3.2, 4.7], "optB88-vdW": [0.16, 1.28, 1.1, 3.2, 4.6], "RPBE": [0.51, 1.42, -0.4, 1.9, 3.6], "bonds_at_the_saddle": "C–H 1.54 Å", "log10_prefactor": 14.4}, {"step": "CH3NCH2* → CH3NCH2(g)", "times": "2", "rev-vdW-DF2": [1.55, 1.55, 2.1, 4.9, 6.9], "r²SCAN+rVV10": [1.66, 1.66, 1.0, 3.9, 6.0], "optB88-vdW": [1.52, 1.52, 2.4, 5.1, 7.0], "RPBE": [0.44, 0.44, 13.0, 13.1, 13.1], "log10_prefactor": 18.5}, {"step": "TiCl2* → TiCl* + Cl*", "rev-vdW-DF2": [0.8, 0.88, 3.3, 4.9, 6.0], "r²SCAN+rVV10": [0.91, 1.02, 1.7, 3.6, 4.9], "optB88-vdW": [0.79, 0.87, 3.3, 4.9, 6.1], "RPBE": [0.68, 0.88, 3.2, 4.8, 6.0], "bonds_at_the_saddle": "Ti–Cl 3.34 Å", "log10_prefactor": 12.6}, {"step": "Al3Ti(s) → TiAl2(s) + Al*", "times": "2/3", "reaction_energy_eV": {"rev-vdW-DF2": 0.53, "r²SCAN+rVV10": 0.62, "optB88-vdW": 0.49, "RPBE": 0.59}}, {"step": "1/2 Al3Ti(s) → 1/2 TiAl(s) + Al*", "times": "1/3", "reaction_energy_eV": {"rev-vdW-DF2": 0.63, "r²SCAN+rVV10": 0.73, "optB88-vdW": 0.59, "RPBE": 0.68}}, {"step": "TiAl2(s) → TiAl(s) + Al*", "times": "2/3", "reaction_energy_eV": {"rev-vdW-DF2": 0.72, "r²SCAN+rVV10": 0.83, "optB88-vdW": 0.69, "RPBE": 0.77}}, {"step": "TiCl* → Ti* + Cl*", "rev-vdW-DF2": [0.88, 0.96, 2.1, 3.9, 5.1], "r²SCAN+rVV10": [1.01, 1.1, 0.6, 2.6, 4.0], "optB88-vdW": [0.9, 0.96, 2.1, 3.9, 5.1], "RPBE": [1.01, 1.03, 1.4, 3.3, 4.6], "bonds_at_the_saddle": "Ti–Cl 3.87 Å", "log10_prefactor": 12.3}, {"step": "Al* + Cl* → AlCl*", "times": "2/3", "rev-vdW-DF2": [-0.84, 0.09, 11.3, 11.5, 11.7], "r²SCAN+rVV10": [-1.01, 0.11, 11.2, 11.4, 11.6], "optB88-vdW": [-0.84, 0.08, 11.5, 11.6, 11.7], "RPBE": [-0.95, 0.09, 11.4, 11.5, 11.7], "bonds_at_the_saddle": "Al–Cl 3.69 Å", "log10_prefactor": 12.4}, {"step": "AlCl* + Cl* → AlCl2*", "times": "2/3", "rev-vdW-DF2": [-0.24, 0.08, 11.5, 11.6, 11.7], "r²SCAN+rVV10": [-0.27, 0.09, 11.4, 11.5, 11.7], "optB88-vdW": [-0.24, 0.07, 11.6, 11.7, 11.8], "RPBE": [-0.21, 0.09, 11.4, 11.6, 11.7], "bonds_at_the_saddle": "Al–Cl 3.42 Å", "log10_prefactor": 12.3}, {"step": "AlCl2* + Cl* → AlCl3*", "times": "2/3", "rev-vdW-DF2": [-0.16, 0.06, 11.6, 11.7, 11.8], "r²SCAN+rVV10": [-0.22, 0.06, 11.6, 11.7, 11.8], "optB88-vdW": [-0.18, 0.05, 11.6, 11.7, 11.8], "RPBE": [-0.14, 0.11, 11.0, 11.2, 11.4], "bonds_at_the_saddle": "Al–Cl 3.12 Å", "log10_prefactor": 12.2}, {"step": "AlCl3* → AlCl3(g)", "times": "2/3", "rev-vdW-DF2": [2.0, 2.0, -4.1, -0.6, 1.9], "r²SCAN+rVV10": [2.12, 2.12, -5.4, -1.6, 1.0], "optB88-vdW": [2.0, 2.0, -4.1, -0.5, 1.9], "RPBE": [1.22, 1.22, 4.2, 6.3, 7.7], "log10_prefactor": 17.0}, {"step": "2 H* → H2*", "rev-vdW-DF2": [1.09, 1.64, -3.6, -0.4, 1.8], "r²SCAN+rVV10": [1.23, 1.78, -5.1, -1.7, 0.7], "optB88-vdW": [1.04, 1.61, -3.3, -0.1, 2.0], "RPBE": [0.81, 1.47, -1.8, 1.0, 3.1], "bonds_at_the_saddle": "H–H 0.78 Å", "log10_prefactor": 14.0}, {"step": "H2* → H2(g)", "rev-vdW-DF2": [0.05, 0.05, 11.7, 11.6, 11.5], "r²SCAN+rVV10": [0.04, 0.04, 11.8, 11.7, 11.6], "optB88-vdW": [0.06, 0.06, 11.6, 11.5, 11.5], "RPBE": [0.0, 0.0, 12.2, 12.0, 11.9], "log10_prefactor": 12.0}, {"step": "Ti* → Ti(s)", "reaction_energy_eV": {"rev-vdW-DF2": -0.58, "r²SCAN+rVV10": -0.61, "optB88-vdW": -0.57, "RPBE": -0.46}}, {"step": "Ti(s) + Al* → TiAl(s)", "reaction_energy_eV": {"rev-vdW-DF2": -1.06, "r²SCAN+rVV10": -1.22, "optB88-vdW": -1.03, "RPBE": -1.1}}]}, {"dose": "Al(C2H5)3", "sum": "5/6 TiAl(s) + 5/3 Al(C2H5)3(g) → 5/6 Al3Ti(s) + 5 C2H4(g) + 5/2 H2(g)", "steps": [{"step": "Al(C2H5)3(g) → Al(C2H5)3*", "times": "5/3", "rev-vdW-DF2": [-1.15, 0.0, 4.9, 4.8, 4.8], "r²SCAN+rVV10": [-1.34, 0.0, 4.9, 4.8, 4.8], "optB88-vdW": [-1.14, 0.0, 4.9, 4.8, 4.8], "RPBE": [0.12, 0.12, -3.0, -2.5, -2.2]}, {"step": "Al(C2H5)3* → Al(C2H5)* + 2 C2H5*, with no saddle by assumption", "times": "5/3", "note": "Many starts of Al(C2H5)3* fell apart as they relaxed on the learned potential PET-MAD, so the simulation lets it split and rejoin with no saddle, beside any path that has one. DFT didn't test that.", "reaction_energy_eV": {"rev-vdW-DF2": -0.31, "r²SCAN+rVV10": -0.2, "optB88-vdW": -0.34, "RPBE": -0.72}}, {"step": "Al(C2H5)* → Al* + C2H5*", "times": "5/3", "rev-vdW-DF2": [1.05, 1.17, 0.3, 2.4, 3.9], "r²SCAN+rVV10": [1.23, 1.34, -1.5, 0.9, 2.6], "optB88-vdW": [1.02, 1.17, 0.3, 2.4, 3.9], "RPBE": [1.11, 1.31, -1.2, 1.2, 2.9], "bonds_at_the_saddle": "Al–C 2.77 Å", "log10_prefactor": 12.7}, {"step": "C2H5* → C2H4* + H*", "times": "5", "rev-vdW-DF2": [0.22, 0.95, 3.5, 5.0, 6.1], "r²SCAN+rVV10": [0.14, 0.97, 3.3, 4.9, 6.0], "optB88-vdW": [0.35, 1.0, 2.9, 4.6, 5.7], "RPBE": [0.82, 1.17, 1.2, 3.1, 4.5], "bonds_at_the_saddle": "C–H 1.50 Å", "log10_prefactor": 13.4}, {"step": "C2H4* → C2H4(g)", "times": "5", "rev-vdW-DF2": [0.31, 0.31, 13.0, 13.1, 13.1], "r²SCAN+rVV10": [0.42, 0.42, 12.7, 13.1, 13.1], "optB88-vdW": [0.23, 0.23, 13.0, 13.1, 13.1], "RPBE": [-0.53, 0.0, 13.0, 13.1, 13.1], "log10_prefactor": 15.8}, {"step": "2 H* → H2*", "times": "5/2", "values": "as above"}, {"step": "H2* → H2(g)", "times": "5/2", "values": "as above"}, {"step": "1/2 TiAl(s) + Al* → 1/2 Al3Ti(s)", "times": "5/3", "reaction_energy_eV": {"rev-vdW-DF2": -0.63, "r²SCAN+rVV10": -0.73, "optB88-vdW": -0.59, "RPBE": -0.68}}]}]}, "competing_reactions": {"fastest_steps_of_each_reactant_and_ligand": {"Ti(N(CH3)2)2Cl2*": [{"step": "Ti(N(CH3)2)2Cl2* + Al* → Ti(N(CH3)2)2Cl* + AlCl*", "rev-vdW-DF2": [-0.58, 0.42, 8.4, 9.2, 9.7], "r²SCAN+rVV10": [-0.71, 0.45, 8.1, 8.9, 9.5], "optB88-vdW": [-0.58, 0.44, 8.2, 9.0, 9.6], "RPBE": [-0.95, 0.43, 8.2, 9.0, 9.6], "bonds_at_the_saddle": "Ti–Cl 3.01 Å, Cl–Al 2.48 Å", "log10_prefactor": 12.9}, {"step": "Ti(N(CH3)2)2Cl2* → Ti(N(CH3)2)2Cl* + Cl*", "rev-vdW-DF2": [0.26, 0.56, 7.4, 8.5, 9.2], "r²SCAN+rVV10": [0.3, 0.64, 6.6, 7.8, 8.6], "optB88-vdW": [0.26, 0.56, 7.4, 8.5, 9.2], "RPBE": [0.0, 0.47, 8.4, 9.2, 9.9], "bonds_at_the_saddle": "Ti–Cl 3.42 Å", "log10_prefactor": 13.4}, {"step": "Ti(N(CH3)2)2Cl2* → Ti(N(CH3)2)Cl2* + N(CH3)2*", "values": "as above"}, {"step": "Ti(N(CH3)2)2Cl2* → Ti(N(CH3)2)2Cl2(g)", "rev-vdW-DF2": [2.32, 2.32, -2.0, 2.1, 5.0], "r²SCAN+rVV10": [2.51, 2.51, -3.9, 0.5, 3.6], "optB88-vdW": [2.41, 2.41, -2.9, 1.4, 4.4], "RPBE": [0.43, 0.43, 13.0, 13.1, 13.1], "log10_prefactor": 22.6}], "Al(C2H5)3*": [{"step": "Al(C2H5)3* → Al(C2H5)* + 2 C2H5*", "note": "No minimum was found for Al(C2H5)2*, whose pieces stand for it.", "rev-vdW-DF2": [-0.31, 0.02, 12.5, 12.6, 12.6], "r²SCAN+rVV10": [-0.2, 0.03, 12.5, 12.5, 12.6], "optB88-vdW": [-0.34, 0.03, 12.5, 12.5, 12.6], "RPBE": [-0.72, 0.01, 12.7, 12.7, 12.7], "bonds_at_the_saddle": "Al–C 2.30 Å", "log10_prefactor": 12.8}, {"step": "Al(C2H5)3* → Al(C2H5)3(g)", "rev-vdW-DF2": [1.15, 1.15, 7.3, 9.3, 10.7], "r²SCAN+rVV10": [1.34, 1.34, 5.3, 7.6, 9.2], "optB88-vdW": [1.14, 1.14, 7.4, 9.4, 10.7], "RPBE": [-0.12, 0.0, 13.0, 13.1, 13.1], "log10_prefactor": 19.4}, {"step": "Ti(N(CH3)2)2Cl2* + Al(C2H5)3* → Al(C2H5)3Cl* + Ti(N(CH3)2)2Cl*", "note": "In DFT further bonds parted beyond its top.", "rev-vdW-DF2": [0.28, 0.88, 3.4, 5.0, 6.2], "r²SCAN+rVV10": [0.42, 1.07, 1.4, 3.4, 4.8], "optB88-vdW": [0.13, 0.8, 4.2, 5.7, 6.8], "RPBE": [-0.33, 1.15, 0.4, 2.6, 4.1], "bonds_at_the_saddle": "Ti–Cl 3.58 Å, Al–Cl 2.98 Å", "log10_prefactor": 12.7}], "N(CH3)2*": [{"step": "N(CH3)2* → CH3NCH2* + H*", "values": "as above"}, {"step": "N(CH3)2* → CH3N* + CH3*", "rev-vdW-DF2": [-0.42, 1.88, -5.5, -2.1, 0.2], "r²SCAN+rVV10": [-0.47, 1.97, -6.5, -3.0, -0.5], "optB88-vdW": [-0.47, 1.84, -5.1, -1.8, 0.5], "RPBE": [-0.35, 1.95, -6.3, -2.8, -0.4], "bonds_at_the_saddle": "C–N 2.12 Å", "log10_prefactor": 14.4}], "C2H5*": [{"step": "C2H5* → CH3CH* + H*", "rev-vdW-DF2": [-0.56, 0.71, 6.6, 7.6, 8.3], "r²SCAN+rVV10": [-0.65, 0.69, 6.7, 7.7, 8.4], "optB88-vdW": [-0.44, 0.87, 4.9, 6.2, 7.1], "RPBE": [-0.04, 1.2, 1.4, 3.3, 4.6], "bonds_at_the_saddle": "C–H 1.50 Å", "log10_prefactor": 13.8}, {"step": "C2H5* → C2H4* + H*", "values": "as above"}, {"step": "C2H5* → CH2* + CH3*", "rev-vdW-DF2": [-0.17, 1.17, 0.8, 2.8, 4.3], "r²SCAN+rVV10": [-0.24, 1.16, 1.0, 3.0, 4.4], "optB88-vdW": [-0.15, 1.25, 0.0, 2.2, 3.7], "RPBE": [0.09, 1.49, -2.6, 0.1, 1.9], "bonds_at_the_saddle": "C–C 2.05 Å", "log10_prefactor": 13.2}]}, "the_precursor_alone": {"about": "One dose and purge of the precursor on the clean face at 400 °C, in rev-vdW-DF2's simulation.", "gases_given_off_less_taken_up_per_nm2": {"H2(g)": 13, "Ti(N(CH3)2)2Cl2(g)": -3.3, "CH3NCH2(g)": 2.7, "TiCl4(g)": 1.6, "TiCl3(g)": 0.035, "HN(CH3)2(g)": 0.013, "AlCl(g)": 0.0055}, "left_on_each_nm2": {"C*": 7.9, "N*": 4.0, "Ti*": 0.21, "H*": 0.063}, "one_of_its_routes": "1/4 TiAl(s) + Ti(N(CH3)2)2Cl2(g) → 1/4 Ti3Al(s) + 1/2 TiCl4(g) + 2 CH3NCH2(g) + H2(g)", "steps": [{"step": "Ti(N(CH3)2)2Cl2(g) → Ti(N(CH3)2)2Cl2*", "values": "as above"}, {"step": "Ti(N(CH3)2)2Cl2* → Ti(N(CH3)2)2Cl* + Cl*", "times": "1/2", "values": "as above"}, {"step": "Ti(N(CH3)2)2Cl2* → Ti(N(CH3)2)Cl2* + N(CH3)2*", "times": "1/2", "values": "as above"}, {"step": "Ti(N(CH3)2)2Cl* → Ti(N(CH3)2)2* + Cl*", "times": "1/2", "rev-vdW-DF2": [0.46, 0.52, 7.9, 8.8, 9.4], "r²SCAN+rVV10": [0.55, 0.65, 6.5, 7.7, 8.5], "optB88-vdW": [0.51, 0.52, 7.8, 8.8, 9.4], "RPBE": [0.38, 0.42, 8.9, 9.7, 10.2], "bonds_at_the_saddle": "Ti–Cl 3.40 Å", "log10_prefactor": 13.4}, {"step": "Ti(N(CH3)2)2* → Ti(CH3NCH2)(N(CH3)2)* + H*", "times": "1/2", "rev-vdW-DF2": [-0.28, 0.52, 8.4, 9.1, 9.7], "r²SCAN+rVV10": [-0.32, 0.56, 7.9, 8.8, 9.4], "optB88-vdW": [-0.26, 0.55, 8.1, 8.9, 9.5], "RPBE": [-0.14, 0.59, 7.6, 8.5, 9.2], "bonds_at_the_saddle": "C–H 1.59 Å", "log10_prefactor": 13.7}, {"step": "Ti(CH3NCH2)(N(CH3)2)* → Ti(N(CH3)2)* + CH3NCH2*", "times": "1/2", "rev-vdW-DF2": [1.08, 1.75, -5.6, -2.3, -0.1], "r²SCAN+rVV10": [1.22, 1.97, -7.9, -4.3, -1.7], "optB88-vdW": [1.15, 1.69, -4.9, -1.8, 0.4], "RPBE": [1.35, 1.77, -5.8, -2.5, -0.2], "bonds_at_the_saddle": "Ti–N 3.69 Å", "log10_prefactor": 13.1}, {"step": "Ti(N(CH3)2)Cl2* → TiCl2* + N(CH3)2*", "times": "1/2", "values": "as above"}, {"step": "Ti(N(CH3)2)* + Cl* → Ti(N(CH3)2)Cl*", "times": "1/2", "rev-vdW-DF2": [-0.97, 0.01, 12.4, 12.5, 12.5], "r²SCAN+rVV10": [-1.08, 0.02, 12.3, 12.4, 12.4], "optB88-vdW": [-0.99, 0.0, 12.7, 12.7, 12.6], "RPBE": [-1.0, 0.0, 12.6, 12.6, 12.6], "bonds_at_the_saddle": "Ti–Cl 3.86 Å", "log10_prefactor": 12.5}, {"step": "Ti(N(CH3)2)Cl* → TiCl* + N(CH3)2*", "times": "1/2", "rev-vdW-DF2": [0.67, 1.09, 0.8, 2.8, 4.2], "r²SCAN+rVV10": [0.78, 1.22, -0.6, 1.7, 3.2], "optB88-vdW": [0.66, 1.11, 0.7, 2.7, 4.1], "RPBE": [0.61, 1.17, 0.0, 2.1, 3.6], "bonds_at_the_saddle": "Ti–N 2.88 Å", "log10_prefactor": 12.4}, {"step": "N(CH3)2* → CH3NCH2* + H*", "times": "3/2", "values": "as above"}, {"step": "CH3NCH2* → CH3NCH2(g)", "times": "2", "values": "as above"}, {"step": "TiCl* → Ti* + Cl*", "times": "1/2", "values": "as above"}, {"step": "TiCl2* + Cl* → TiCl3*", "times": "1/2", "rev-vdW-DF2": [-0.34, 0.07, 11.7, 11.8, 11.9], "r²SCAN+rVV10": [-0.39, 0.08, 11.5, 11.7, 11.8], "optB88-vdW": [-0.33, 0.06, 11.8, 11.9, 12.0], "RPBE": [-0.25, 0.09, 11.4, 11.5, 11.7], "bonds_at_the_saddle": "Ti–Cl 3.30 Å", "log10_prefactor": 12.4}, {"step": "TiCl3* + Cl* → TiCl4*", "times": "1/2", "rev-vdW-DF2": [-0.47, 0.1, 11.3, 11.5, 11.6], "r²SCAN+rVV10": [-0.56, 0.1, 11.3, 11.5, 11.6], "optB88-vdW": [-0.48, 0.09, 11.4, 11.6, 11.7], "RPBE": [-0.31, 0.15, 10.7, 11.0, 11.2], "bonds_at_the_saddle": "Ti–Cl 4.13 Å", "log10_prefactor": 12.4}, {"step": "TiCl4* → TiCl4(g)", "times": "1/2", "rev-vdW-DF2": [2.45, 2.45, -7.9, -3.6, -0.5], "r²SCAN+rVV10": [2.63, 2.63, -9.9, -5.2, -1.9], "optB88-vdW": [2.5, 2.5, -8.4, -4.0, -0.9], "RPBE": [1.27, 1.27, 4.6, 6.8, 8.3], "log10_prefactor": 17.9}, {"step": "2 H* → H2*", "values": "as above"}, {"step": "H2* → H2(g)", "values": "as above"}, {"step": "Ti* → Ti(s)", "times": "1/2", "values": "as above"}, {"step": "3/2 TiAl(s) → 1/2 Ti3Al(s) + Al*", "times": "1/6", "reaction_energy_eV": {"rev-vdW-DF2": 0.91, "r²SCAN+rVV10": 1.05, "optB88-vdW": 0.88, "RPBE": 0.95}}, {"step": "3 Ti(s) + Al* → Ti3Al(s)", "times": "1/6", "reaction_energy_eV": {"rev-vdW-DF2": -1.37, "r²SCAN+rVV10": -1.55, "optB88-vdW": -1.34, "RPBE": -1.4}}]}, "by_thermodynamics": {"about": "Each reactant's most favourable overall reaction by itself or with the film, whatever its rate, among the calculated solids and this network's gases, by rev-vdW-DF2's free energy at 300 °C.", "Ti(N(CH3)2)2Cl2": {"reaction": "28 TiAl(s) + Ti(N(CH3)2)2Cl2(g) → 14 TiAl2(s) + TiCl2(s) + 2 Ti2N(s) + 6 TiH2(s) + 4 TiC(s)", "electronic energy, and free energy at 200, 300 and 400 °C with each gas at 1 bar, in eV": {"rev-vdW-DF2": [-18.62, -17.12, -16.6, -16.11], "r²SCAN+rVV10": [-19.68, -18.17, -17.66, -17.16], "optB88-vdW": [-18.77, -17.26, -16.74, -16.25], "RPBE": [-12.7, -11.2, -10.68, -10.19]}, "agreement": "The functionals agree on the sign at 300 °C, where they differ by up to 6.98 eV, or 45% of its mean size."}, "Al(C2H5)3": {"reaction": "28 TiAl(s) + Al(C2H5)3(g) → 29/2 TiAl2(s) + 15/2 TiH2(s) + 6 TiC(s)", "electronic energy, and free energy at 200, 300 and 400 °C with each gas at 1 bar, in eV": {"rev-vdW-DF2": [-17.39, -15.99, -15.47, -14.96], "r²SCAN+rVV10": [-18.5, -17.09, -16.57, -16.07], "optB88-vdW": [-17.31, -15.91, -15.38, -14.88], "RPBE": [-11.81, -10.41, -9.89, -9.38]}, "agreement": "The functionals agree on the sign at 300 °C, where they differ by up to 6.68 eV, or 47% of its mean size."}}, "decomposition_in_the_gas": {"method": "Single points in Gaussian bases in our DFT code, on PBE0-D3(BJ) structures, for the single steps that a search with the learned potential OrbMol-v2 found likeliest. Saddles have transition-state theory's rates, and bonds that break without one a ceiling, from rejoining at every collision. The rates are for 10 Pa of the vapour in 100 Pa of N2, and are forward ones alone, so less is lost where the products rejoin. Surfaces, chains and routes of several steps aren't counted, and can be far faster. Against 5 measured rates of silanes' and aluminium alkyls' eliminations at high pressure, the rates were off by a mean factor of 18.1 in ωB97M-V, 19.8 in PBE0-D3(BJ) and 86.0 in r²SCAN-D4. As free-energy barriers, in ωB97M-V, 8 differences between them of over 0.2 eV (0.68 on average) were 29% off, and 100% had the right sign. So ωB97M-V missed our pass mark (tenfold, with differences under 50% off and 85% right in sign). No transition metal's rate was checked, nor the slowing at low pressure. These rates aren't in the simulation.", "Ti(N(CH3)2)2Cl2": {"fastest_at_400_°C": "Ti(N(CH3)2)2Cl2 → Ti(CH3NCH2)Cl2 + HN(CH3)2", "log10 of the calculated channels' forward rate per second at 200, 300 and 400 °C": {"ωB97M-V": [-5.5, -2.4, -0.1], "PBE0-D3(BJ)": [-4.7, -1.2, 0.9], "r²SCAN-D4": [-6.1, -1.7, 0.5], "ωB97M(2)": [-5.4, -2.3, -0.1], "CCSD(T)": [-5.7, -2.2, 0.0]}}, "Al(C2H5)3": {"fastest_at_400_°C": "Al(C2H5)3 → AlH(C2H5)2 + C2H4", "log10 of the calculated channels' forward rate per second at 200, 300 and 400 °C": {"ωB97M-V": [-1.5, 1.0, 2.8], "PBE0-D3(BJ)": [-0.8, 1.6, 3.3], "r²SCAN-D4": [0.5, 2.6, 4.2], "ωB97M(2)": [-2.0, 0.6, 2.4], "CCSD(T)": [-1.8, 0.8, 2.6]}}}}, "simulated_growth": {"about": "Simulated every 25 °C. Growth is the metal's atoms a nm² in the last cycle, and counts from 0.15. It's unlimited, as in chemical vapour deposition, if it's over 30 or if a dose of the precursor by itself still deposits over a quarter as much after 200 to 1,900 s of it, on the shared steps, which lack any traps or routes that this cycle's add. That deposit may then still be changing, by tenfold or more. What one reactant deposits otherwise is named at about that share, and etching is a net loss of the metal. Such rates assume an endless supply of gas. Self-limited growth needn't be saturated, since the cycle may clear the residues that stop a reactant by itself. A window is where growth is self-limited, the metal's share of the deposit is within 9 at.% of the film's, the precursor doesn't go on depositing with its residues, and no foreign solid is named. One is named only if it's favoured at the end of every dose (in unlimited growth, of the precursor's), among the elements and the incomplete set of compounds, nearly all binary, that were calculated. The face also has to hold over one atom a nm² of each of its foreign elements, even if only in whole ligands, so a solid may be favoured within a window too. Of several, the one that gains most for each of its atoms is named, though another may be more stable. All four functionals put every checked deposition from a halide, a carbonyl or RuO4 too far uphill, by about half of its enthalpy's mean size, so a lack of growth, or etching, may be false even where they agree.", "doubt": "Any metal from the precursor by itself grows at this compound face's rates, though it would soon cover the face, so such growth may be false. The precursor's carbon has no sink in the model's main runs, so any that stays shuts the face, and limits the growth by assumption. A lack of deposition by the precursor alone, or a window's upper end, is therefore no sign that it's stable. In the other limit, if its carbon can also become graphite with no barrier, which may be too easy, the precursor alone first goes on depositing at 400 °C in rev-vdW-DF2. Only bare C atoms and chains become graphite, so any other fragments can jam the face, and delay that by over 100 K. Near or below the simulated amounts of C*, DFT's layers rebuild the face or react, so their saturation is unsure, and a real face may go on reacting.", "rev-vdW-DF2": {"outcomes": {"50 to 400 °C": "no growth of TiAl, with solid TiC favoured", "425 °C": "no growth of TiAl, with solid AlN favoured", "450 °C": "no growth of TiAl, with solid AlN favoured; the co-reactant by itself, from the clean face, goes on depositing its own metal", "475 °C": "no growth of TiAl, with solid C favoured; the co-reactant by itself, from the clean face, goes on depositing its own metal", "500 to 575 °C": "the cycles deposit an excess of the co-reactant's metal, with solid C favoured; the co-reactant by itself, from the clean face, goes on depositing its own metal", "600 to 650 °C": "the cycles deposit an excess of the co-reactant's metal, with solid C favoured; the co-reactant by itself, from the clean face, goes on depositing its own metal; the precursor by itself deposits more if its residues can form TiC"}, "°C": [100, 150, 200, 250, 300, 350, 400], "Ti in a cycle": [0, 0, 0, 0, 0, 0, 0], "Al in a cycle": [0, 0.007, 0.011, 0.021, 0, 0.024, 0], "Ti from the precursor alone, with no sink for its carbon": [-0.032, -0.0094, -0.0056, 0.024, 0.026, 0.018, 0], "Ti from the precursor alone, if its residues can form solids, and its carbon graphite, with no barrier": [-0.032, -0.0094, -0.0072, 0.032, 0, 0.008, 0.15], "still_changing_in_the_last_cycle": "275 and 350 to 425 °C", "C left in broken ligands by its first dose": [4.0, 3.3, 4.1, 4.2, 4.6, 6.7, 7.9], "at_400_°C_where_the_cycles_give_no_growth": {"left_on_each_nm2": {"Al*": 11, "C*": 8.7, "N*": 3.8, "Al(C2H5)*": 3.5}, "most_limiting_step": "The face is still slowly filling with C, of which the doses remove less than they bring."}}, "r²SCAN+rVV10": {"outcomes": {"50 to 450 °C": "no growth of TiAl, with solid TiC favoured", "475 to 500 °C": "no growth of TiAl, with solid AlN favoured", "525 °C": "no growth of TiAl, with solid AlN favoured; the co-reactant by itself, from the clean face, goes on depositing its own metal", "550 °C": "no growth of TiAl, with solid C favoured; the co-reactant by itself, from the clean face, goes on depositing its own metal", "575 to 650 °C": "the cycles deposit an excess of the co-reactant's metal, with solid C favoured; the co-reactant by itself, from the clean face, goes on depositing its own metal"}, "°C": [100, 150, 200, 250, 300, 350, 400], "Ti in a cycle": [0, 0, 0, 0, 0, 0, 0], "Al in a cycle": [0, 0, 0, 0, 0.033, 0.014, 0.018], "Ti from the precursor alone, with no sink for its carbon": [-0.0057, -0.064, -0.0066, -0.0062, 0.005, 0.02, 0.023], "still_changing_in_the_last_cycle": "325 to 350 and 400 to 475 °C", "C left in broken ligands by its first dose": [2.9, 3.7, 3.4, 4.2, 4.2, 4.3, 5.9], "at_400_°C_where_the_cycles_give_no_growth": {"left_on_each_nm2": {"C*": 10, "Al(C2H5)*": 3.8, "N*": 1.9, "Al*": 1.5}, "most_limiting_step": "The face is still slowly filling with C, of which the doses remove less than they bring."}}, "optB88-vdW": {"outcomes": {"50 to 350 °C": "no growth of TiAl, with solid TiC favoured", "375 to 400 °C": "no growth of TiAl, with solid AlN favoured", "425 to 475 °C": "no growth of TiAl, with solid AlN favoured; the co-reactant by itself, from the clean face, goes on depositing its own metal", "500 to 525 °C": "the cycles deposit an excess of the co-reactant's metal, with solid AlN favoured; the co-reactant by itself, from the clean face, goes on depositing its own metal; the precursor by itself deposits more if its residues can form TiC", "550 to 650 °C": "the cycles deposit an excess of the co-reactant's metal, with solid C favoured; the co-reactant by itself, from the clean face, goes on depositing its own metal; the precursor by itself deposits more if its residues can form TiC"}, "°C": [100, 150, 200, 250, 300, 350, 400], "Ti in a cycle": [0.029, 0, 0, 0, 0, 0, 0], "Al in a cycle": [-0.023, 0.0051, 0, 0.0073, 0.0052, 0.0092, 0], "Ti from the precursor alone, with no sink for its carbon": [-0.034, -0.0087, 0, 0.017, 0.024, 0.017, 0], "Ti from the precursor alone, if its residues can form solids, and its carbon graphite, with no barrier": [-0.034, -0.0088, 0, 0.015, 0, 0.04, 0.71], "atoms from Al(C2H5)3 alone, in one dose after a long exposure of the clean face": [0, 0.011, 0, 0.0054, 0, 0, 0.062], "still_changing_in_the_last_cycle": "100, 150 and 350 to 375 °C", "earlier_cycles_that_did_grow_where_the_last_doesn't,_if_ten_or_more": {"125 °C": 15}, "C left in broken ligands by its first dose": [4.0, 3.2, 4.0, 4.2, 4.4, 6.7, 7.7], "at_400_°C_where_the_cycles_give_no_growth": {"left_on_each_nm2": {"Al*": 16, "C*": 8.6, "Al(C2H5)*": 4.7, "N*": 3.9}}}, "RPBE": {"outcomes": {"50 to 350 °C": "no growth of TiAl, with solid TiC favoured", "375 °C": "no growth of TiAl, with solid TiC favoured; the co-reactant by itself, from the clean face, goes on depositing its own metal", "400 to 550 °C": "no growth of TiAl, with solid C favoured; the co-reactant by itself, from the clean face, goes on depositing its own metal", "575 to 650 °C": "the cycles deposit an excess of the co-reactant's metal, with solid C favoured; the co-reactant by itself, from the clean face, goes on depositing its own metal"}, "°C": [100, 150, 200, 250, 300, 350, 400], "Ti in a cycle": [0, 0, 0, 0, 0, 0, 0], "Al in a cycle": [0, 0, 0.0063, 0.041, 0.064, 0, 0.073], "Ti from the precursor alone, with no sink for its carbon": [0, 0, 0, 0, 0, 0, 0], "Ti from the precursor alone, if its residues can form solids, and its carbon graphite, with no barrier": [0, 0, 0, 0, 0, 0, 0], "atoms from Al(C2H5)3 alone, in one dose after a long exposure of the clean face": [0, 0.0053, 0.0098, 0.02, 0.044, 0.14, 0.22], "still_changing_in_the_last_cycle": "275 to 425 °C", "where_the_film_loses_almost_only_Al,_which_can't_last": "125 °C", "C left in broken ligands by its first dose": [0, 0, 0, 0, 0, 0, 0], "at_400_°C_where_the_cycles_give_no_growth": {"left_on_each_nm2": {"Al*": 18, "C*": 7.2, "Al(C2H5)*": 1.9, "C2*": 0.76}, "most_limiting_step": "The face is still slowly filling with C, of which the doses remove less than they bring."}}, "rev-vdW-DF2, if every adsorbate crowds every other": {"50 to 325 °C": "no growth of TiAl, with solid TiC favoured", "350 °C": "no growth of TiAl, with solid AlN favoured", "375 °C": "no growth of TiAl, with solid AlN favoured; the precursor by itself deposits more if its residues can form TiC", "400 to 500 °C": "no growth of TiAl, with solid AlN favoured; the co-reactant by itself, from the clean face, goes on depositing its own metal; the precursor by itself deposits more if its residues can form TiC", "525 to 650 °C": "the cycles deposit an excess of the co-reactant's metal, with solid C favoured; the co-reactant by itself, from the clean face, goes on depositing its own metal; the precursor by itself deposits more if its residues can form TiC"}, "rev-vdW-DF2, if a metal atom can join or leave the film with one halogen, as at a kink": {"50 to 400 °C": "no growth of TiAl, with solid TiC favoured", "425 °C": "no growth of TiAl, with solid AlN favoured", "450 °C": "no growth of TiAl, with solid AlN favoured; the co-reactant by itself, from the clean face, goes on depositing its own metal", "475 °C": "no growth of TiAl, with solid C favoured; the co-reactant by itself, from the clean face, goes on depositing its own metal", "500 to 550 °C": "the cycles deposit an excess of the co-reactant's metal, with solid C favoured; the co-reactant by itself, from the clean face, goes on depositing its own metal", "575 to 650 °C": "the cycles deposit an excess of the co-reactant's metal, with solid C favoured; the co-reactant by itself, from the clean face, goes on depositing its own metal; the precursor by itself deposits more if its residues can form TiC"}}, "one_simulated_cycle": {"about": "Cycle 100 of rev-vdW-DF2's simulation at 400 °C, on each nm². Only the largest amounts are given.", "doses": [{"dose": "Ti(N(CH3)2)2Cl2", "gases_given_off_less_taken_up": {"C2H4(g)": 0.11, "H2(g)": 0.059}, "left_after_its_purge": {"Al*": 11, "C*": 8.7, "N*": 3.8, "Al(C2H5)*": 3.4}, "change_in_solids": {}}, {"dose": "Al(C2H5)3", "gases_given_off_less_taken_up": {"C2H4(g)": 0.25, "H2(g)": 0.13, "Al(C2H5)3(g)": -0.12, "C2H2(g)": 0.0056}, "left_after_its_purge": {"Al*": 11, "C*": 8.7, "N*": 3.8, "Al(C2H5)*": 3.5}, "change_in_solids": {}}], "atoms_still_piling_up_in_each_cycle": {"Al": 0.12, "H": 0.067, "C": 0.028}}, "simulated_window_up_to_400_°C": {"rev-vdW-DF2": "none", "r²SCAN+rVV10": "none", "optB88-vdW": "none", "RPBE": "none", "agreement": "No functional has one.", "rev-vdW-DF2, if every adsorbate crowds every other": "none", "rev-vdW-DF2, if a metal atom can join or leave the film with one halogen, as at a kink": "none"}}